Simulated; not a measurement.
{"formula": "Fe", "space_group": "Im-3m", "property": "relaxed structure and ground state", "method": {"name": "MS2", "program": "VASP 6.6.1", "in_general": "The crystal is relaxed with density functional theory in VASP, a plane-wave PAW code, using MS2, a meta-GGA functional, with spin. DFT starts from a learned potential's guess (PET-MAD or PET-OMat) where that lies near the starting structure, and from the starting structure too where the guess goes far. A few collinear magnetic orders are tried wherever a moment survives, and the relaxation keeps the starting symmetry unless such an order lowers it. All this is at 0 K, for perfectly ordered crystals, without zero-point energy, spin–orbit coupling, a Hubbard U or long-range dispersion forces. VASP gives the energies, forces and stresses, and our own optimiser moves the atoms and the cell, with the stress corrected for the finite cutoff. In our tests, runs on one structure settled in states up to 0.17 eV per atom apart, and volumes were up to 8% too small.", "caveats": ["In our tests on magnetic metals, MS2's runs in VASP on one structure settled in states up to 0.17 eV per atom apart."]}, "structure": {"cell": {"a": 2.789}, "sites": [["Fe", "2a", 0, 0, 0]], "relaxed_in": "MS2", "starting_structure": "a measured one from the Crystallography Open Database", "before_relaxation": {"space_group": "Im-3m", "cell": {"a": 2.865}, "sites": [["Fe", "2a", 0, 0, 0]]}}, "values": {"volume_Å3_per_atom": 10.85, "density_g_per_cm3": 8.55, "formation_energy_eV_per_atom": 0.0, "band_gap_eV": 0.0, "magnetic_order": "ferromagnetic", "net_spin_moment_μB_per_formula_unit": 2.0, "largest_atomic_spin_moment_μB": 2.04}, "measured": ["Measured at 298 K: a = 2.865 Å (Zhang and Guyot, Physics and Chemistry of Minerals, 1999; COD 9006587). The relaxed volume is 7.8% smaller."], "notes_on_the_results": {"notes": ["Relaxed Fe: space group Im-3m, 1 atom in the primitive cell, 10.85 Å³ per atom, 8.55 g/cm³", "Neighbours: Fe has 14 Fe (8 at 2.42 and 6 at 2.79 Å).", "Formation energy: 0.000 eV per atom, from ferromagnetic bcc Fe (space group Im-3m).", "Magnetism: ferromagnetic, with a net moment of 2.00 μB per formula unit (μ₀M = 2.145 T). The moments within atomic spheres, whose radii are about 0.4 of each atom's shortest bond and so grow with it, are Fe 2.04 μB.", "This is the lowest state found from nine collinear starts. On the structure relaxed from parallel spins, rougher runs with fewer k-points give the states these energies in meV per Fe, by the share of Fe–Fe pairs that are opposed: parallel, 0; 1/4 at 2.41 Å and 1/3 at 2.79 Å, +62; half at 2.41 Å and 2/3 at 2.79 Å (1.6 μB on Fe), +120; half at 2.41 Å and all at 2.79 Å, +127; all at 2.41 Å and none at 2.79 Å (1.2 μB on Fe), +355. One opposed order ends in a cell of another shape, which differs from this one by a strain of up to 11%, and lies 84 meV per Fe above this state. That isn't a coupling of the spins, so the list's differences are counted instead. An order that turns over less often, as with two layers up and two down, or unevenly, as with one spin in four, lies closer to parallel spins, at +47 meV per Fe with the full k-points, but isn't counted as the best other state. The list leaves out further states, from +152 up.", "Band gap (MS2): none, so it is a metal. The density of states at the Fermi level, averaged over about 0.1 eV, is 0.80 per eV per atom. Its spin polarisation is 42%, in favour of the majority spin."]}, "run_times": {"this_calculation": ["VASP, MS2 single point, 11 runs (light settings): from 27 s (1 atom, 16×16×16 k-mesh) to 7.0 min (4 atoms, 1,024 k-points, spin-polarised) on 4 vCPUs (AMD EPYC), summing to 26 min.", "The learned potential PET-OMat, finite-difference Hessian to precondition DFT's relaxation, 7 runs: from 8 s (1 atom) to 12 s (4 atoms) on 4 vCPUs (Intel Xeon), summing to 67 s.", "VASP, MS2 relaxation, 2 runs (1 atom, spin-polarised, 3 steps): 2.5 min (16×16×16 k-mesh) and 4.4 min (22×22×22 k-mesh) on 4 vCPUs (AMD EPYC).", "VASP, MS2 relaxation, 5 runs (spin-polarised): from 3.2 min (2 atoms, 2,366 k-points, 3 steps) to 26 min (4 atoms, 2,592 k-points, 3 steps) on 16 vCPUs, summing to 69 min.", "VASP, MS2 single point with band energies (1 atom, 22×22×22 k-mesh, bands at 331 k-points, spin-polarised): 2.9 min on 4 vCPUs (AMD EPYC).", "Together these used 21 vCPU-hours."]}}